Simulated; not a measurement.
{"formula": "PtIn6Ge2O9", "space_group": "Fm-3m", "property": "point defect", "of": {"defect": "Cr on Pt's site"}, "method": {"name": "r²SCAN supercell at one k-point, searched from several starting structures in PBEsol, corrected for its size, and set against HSE06's band edges", "program": "VASP 6.6.1, with our DFT code for the band edges and the permittivity, and pydefect 0.10.1 for the correction", "known_error": "Twenty-nine levels of Ti to Cu, nearly all in tetrahedral semiconductors, were 0.2 eV from measured ones on average, but both in gaps of over 3.5 eV were 0.8 too high; formation energies were 0.5 eV off for Schottky and Frenkel pairs, nearly all in halides, and a like calculation of neutral oxygen vacancies was 0.8 eV off."}, "notes": ["O₂ is taken as no richer than at 1000 K and 1 bar, and all else is at 0 K.", "The remaining notes are on the crystal's structure and ground state.", "The gap of an oxide of Zn, Cd, In or tetravalent Sn in r²SCAN is often half the real one."], "caution": "Some of these results are doubtful; see the notes after them.", "values": {"host_band_gap_eV": 2.55, "stable_charges": [1, 0, -1], "transition_levels": [{"charges": "+1/0", "above_valence_band_eV": 0.7, "below_conduction_band_eV": 1.85}, {"charges": "0/-1", "above_valence_band_eV": 0.9, "below_conduction_band_eV": 1.65}], "formation_energy_with_fermi_level_at_valence_band_top_eV": {"+1": 3.42, "0": 4.12, "-1": 5.01, "-2": 8.1}, "formation_energy_with_fermi_level_in_mid_gap_eV": 3.74, "growth_for_these_energies": {"favours_the_defect": "most", "chemical_potentials_from_elements_at_0_K_eV": {"Cr": -1.67, "Pt": -1.5}, "in_equilibrium_with": ["elemental Ge", "solid In₂O₃ from the Materials Project", "solid Cr₂O₃ from the Materials Project", "solid PtIn₈O₈ (structure by analogy)"]}, "unpaired_electrons": {"+1": 5, "0": 4, "-1": 3}, "capture_of_a_carrier": {"charge_before": 0, "captures": "electron", "zero_phonon_line_eV": 1.65, "relaxation_energy_eV": 0.42, "mean_phonon_energy_meV": 50, "huang_rhys_factor": 8.4, "classical_barrier_to_nonradiative_capture_eV": 0.91, "emission_peak_if_radiative_eV": 1.23, "emission_width_at_300_K_eV": 0.39}}, "structure": {"cell": {"a": 10.1}, "sites": [["Pt", "4a", 0, 0, 0], ["In", "24e", 0.2615, 0, 0], ["Ge", "8c", 0.25, 0.25, 0.25], ["O", "4b", 0.5, 0.5, 0.5], ["O", "32f", 0.3504, 0.3504, 0.3504]], "relaxed_in": "r²SCAN", "starting_structure": "a measured one from the Crystallography Open Database"}, "ground_state": {"method": "r²SCAN", "program": "our DFT code", "energy_above_hull_meV_per_atom": 0, "magnetic_order": "none"}, "notes_on_the_results": {"notes": ["Charges from +2 to −4 were calculated, in a supercell of 72 atoms whose images lie 10.1 Å apart. There, at one mean-value k-point, away from Γ, VASP relaxed 40 defect structures with PBEsol, and then, with r²SCAN, the best at each charge that the defect held. A relaxation stops, often at its first step in the second functional, once it is predicted to gain under 4 meV more in the first or 8 meV in the second, and that gain is counted. One that runs out of steps may have up to 50 meV left. The size correction (after Kumagai and Oba) uses a static permittivity of 18.4.", "Aligned by the mean electrostatic potential, HSE06's valence-band top lies 0.32 eV below r²SCAN's, and its conduction-band bottom 0.22 eV above r²SCAN's, whose gap is 2.01 eV with the supercell's settings. These values leave out spin–orbit coupling, which narrows the ground state's gap by 0.09 eV. Unless it is said below, a deep level stays put while those edges move, so its depth changes by that edge's shift.", "At a charge of +1, with five unpaired electrons and 90% of the atoms' spin on one Cr, it has 6 In at 2.74 Å, where Pt had 6 In at 2.64 Å. At a charge of 0, with four unpaired electrons and 89% of the atoms' spin on one Cr, it has 6 In at 2.68 to 2.73 Å, where Pt had 6 In at 2.64 Å. At a charge of −1, with three unpaired electrons and 85% of the atoms' spin on one Cr, it has 6 In at 2.65 to 2.68 Å, where Pt had 6 In at 2.64 Å.", "At a charge of 0 the defect can capture an electron from the conduction-band bottom, which frees 1.65 eV. The atoms then move, by 1.2 amu^½ Å in mass-weighted distance, and give 0.42 eV to phonons, so the emission peaks at 1.23 eV. Of that relaxation, 0.21 eV is the correction for the cell's size, mostly for the ions' polarisation beyond it. The motion and its forces are only those within the cell. By the forces that set off that motion, the phonons' mean energy is 50 meV, and so the Huang–Rhys factor is 8.4. That makes the band 0.34 eV wide at half its height in the cold, and 0.39 eV at 300 K. The two states' parabolas cross 0.91 eV up, which is the classical barrier to capture without light. Any error in HSE06's gap passes into these energies. Stiff modes rule the phonons' mean energy, so the Huang–Rhys factor is a lower bound. This isn't the light of a transition within Cr's own d or f shells, which wasn't calculated. In our tests in GaN, this method's emission peaks were 0.15 to 0.9 eV too low.", "At a charge of 0 at least one starting structure didn't settle, or rearranged the whole cell, and is left out. Where Cr has a partly filled d or f shell, its levels are less sure, since r²SCAN misplaces such a shell.", "With the Fermi level at the valence-band top, the formation energy is 5.65 eV at a charge of +2, 11.32 eV at −3 and 14.71 eV at −4. By these runs those charges are never stable, and in a larger cell the defect may not keep them.", "The charge 0 is stable by only 0.10 eV, which is within this method's error, so it may not be stable at all. Only the nearest neighbours are listed, so longer bonds may be left out. In such a compound of Pt, HSE06's gap may be too wide as well as too narrow, and the levels' depths err with it. The edges' error also passes into the formation energies of charged states, and of those with a shallow or localised carrier."]}, "run_times": {"this_property": ["Our DFT code, r²SCAN single point (18 atoms, 4×4×4 k-mesh): 7 s on 4 vCPUs (AMD EPYC 9R45).", "Our DFT code, HSE06 single point with band energies (18 atoms, 4×4×4 k-mesh, bands at 1 k-point): 59 s on 16 vCPUs (AMD EPYC).", "Our DFT code, r²SCAN single point with band energies (18 atoms, 4×4×4 k-mesh, bands at 4 k-points): 13 s on 4 vCPUs (Intel Xeon Platinum 8259CL).", "Our DFT code, r²SCAN DFPT Γ-point phonons, permittivity and Born charges with their ground state (18 atoms, 4×4×4 k-mesh, further k-points of its own for the field's response): 40 s on 16 vCPUs (AMD EPYC).", "pydefect, finite-size charge corrections, 40 runs: 2 to 3 s each on 4 vCPUs, summing to 82 s.", "Its runs, timed or not, include those on the perfect crystal, and any on an element, but not those behind its hull of competing phases."]}}